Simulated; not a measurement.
{"formula": "As2Te3", "space_group": "C2/m", "property": "self-trapping of a carrier as a small polaron", "of": {"carrier": "electron"}, "method": {"name": "r²SCAN+rVV10 supercell at one k-point, searched from several distortions in PBEsol, with the carrier's self-interaction avoided by taking its energy from an orbital of the distorted, neutral cell and its forces from a run with a twentieth of it", "program": "VASP 6.6.1, with our DFT code for the permittivities", "known_error": "In 34 cases in oxides and halides, of which only three were free holes, it agreed with measurement on whether a carrier traps itself."}, "notes": ["A starting distortion around a single atom was calculated for As, and for no other element.", "Only a few of the crystal's bonds and sites were distorted, so a trap elsewhere isn't ruled out.", "The values leave out spin–orbit coupling.", "The remaining notes are on the crystal's structure and ground state.", "Without spin–orbit coupling, a narrow gap in r²SCAN+rVV10 of a compound of Sb, Te, Hg or Tl can be too wide as well as too narrow.", "With spin–orbit coupling a gap in r²SCAN+rVV10 is usually too narrow, so it needn't be nearer the real one than the gap without."], "structure": {"cell": {"a": 14.624, "b": 4.022, "c": 9.994, "beta": 94.77}, "sites": [["As", "4i", 0.1179, 0, 0.4386], ["As", "4i", 0.295, 0, 0.8586], ["Te", "4i", 0.1284, 0, 0.9681], ["Te", "4i", 0.2787, 0, 0.336], ["Te", "4i", 0.465, 0, 0.712]], "relaxed_in": "r²SCAN+rVV10", "starting_structure": "a measured one from the Crystallography Open Database"}, "values": {"trapping_energy_eV": 0.0}, "ground_state": {"method": "r²SCAN+rVV10", "program": "our DFT code", "energy_above_hull_meV_per_atom": 0, "magnetic_order": "none"}, "notes_on_the_results": {"notes": ["The supercell has 50 atoms, and its images lie 10.0 Å apart. In that cell, at one mean-value k-point, away from Γ, VASP relaxed three starting distortions with PBEsol, in which none bound the electron, and then the likeliest of them with r²SCAN+rVV10. In r²SCAN+rVV10, at that k-point, the undistorted cell's lowest empty orbital is 59% on Te and 41% on As, counting only what lies within spheres about the atoms, which would miss much of it if it is s-like.", "No self-trapped electron was found. From the likeliest starting structure it spread too far to count as localised in both functionals, even when the forces that it exerts on the atoms were artificially increased. So the trapping energy is given as 0. A large polaron, wider than the cell, isn't ruled out."]}, "run_times": {"this_property": ["Our DFT code, r²SCAN single point, 2 runs (10 atoms): 6 s (40 k-points) and 16 s (120 k-points) on 4 vCPUs.", "Our DFT code, r²SCAN single point with band energies, 2 runs (10 atoms, 96 k-points): 3 s (bands at 26 k-points) and 3 s (bands at 141 k-points) on one H100 GPU.", "Our DFT code, r²SCAN single point with band energies, 2 runs (10 atoms, 96 k-points): 7 s (bands at 86 k-points) and 7 s (bands at 70 k-points) on 16 vCPUs (AMD EPYC).", "Our DFT code, r²SCAN DFPT Γ-point phonons, permittivity and Born charges with their ground state (10 atoms, 120 k-points, 1,120-point k-mesh for the density and further k-points of its own for the field's response): 12 s on one H100 GPU."]}}